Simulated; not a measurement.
{"formula": "Sr8As5Te", "space_group": "I-4", "property": "electric field gradients and quadrupole couplings", "method": {"name": "r²SCAN+rVV10", "program": "dft", "known_error": "In our tests on 74 crystals, 83 quadrupole couplings of various elements lay typically 10% from the measured ones, and within 25% four times in five, though small ones can be far off."}, "notes": ["The gradients are for atoms at rest. Vzz is the tensor's principal value of largest size. A coupling is the size of eQVzz/h, for the isotope's tabulated quadrupole moment Q (Stone, IAEA, INDC(NDS)-0833, 2021). A site's number counts its element's sites in the structure's order.", "Spin–orbit coupling is left out, which can move the gradients at and beside Te. In our tests it moved some heavy elements' by next to nothing, and Bi's in Bi₂Se₃ by over half."], "caution": "Some of these results are doubtful; see the notes after them.", "values": {"sites": {"Sr1": {"Vzz_1e21_V_per_m2": -1.56, "asymmetry": 0.8, "isotope": "87Sr", "quadrupole_coupling_size_MHz": 11.5, "highest_NQR_line_MHz": 1.82}, "Sr2": {"Vzz_1e21_V_per_m2": -3.12, "asymmetry": 0.9, "isotope": "87Sr", "quadrupole_coupling_size_MHz": 23.0, "highest_NQR_line_MHz": 3.57}, "As1": {"Vzz_1e21_V_per_m2": 4.91, "asymmetry": 0.0, "Vzz_axis": "along c", "isotope": "75As", "quadrupole_coupling_size_MHz": 36.9, "highest_NQR_line_MHz": 18.5}, "As2": {"Vzz_1e21_V_per_m2": 4.64, "asymmetry": 0.37, "Vzz_axis": "at right angles to c", "isotope": "75As", "quadrupole_coupling_size_MHz": 34.9, "highest_NQR_line_MHz": 17.9}, "Te": {"Vzz_1e21_V_per_m2": 5.03, "asymmetry": 0.0}}}, "structure": {"cell": {"a": 9.517, "c": 9.455}, "sites": [["Sr", "8g", 0.0689, 0.3152, 0.9384], ["Sr", "8g", 0.0731, 0.1706, 0.3076], ["As", "2a", 0, 0, 0], ["As", "8g", 0.1281, 0.249, 0.6229], ["Te", "2c", 0, 0.5, 0.25]], "relaxed_in": "r²SCAN+rVV10", "starting_structure": "a calculated one from the Alexandria database"}, "ground_state": {"method": "r²SCAN+rVV10", "program": "dft", "energy_above_hull_meV_per_atom": 10, "magnetic_order": "none"}, "notes_on_the_results": {"notes": ["By Löwdin's projections, As1's p orbital along the axis of Vzz holds 1.30 electrons, and the two across it 1.35 each on average; As2's p orbital along the axis of Vzz holds 1.31 electrons, and the two across it 1.35 each on average. These counts move charge from anions to cations, so they compare only between sites with like neighbours, and to about 0.03 electron. In our tests an imbalance of under 0.2 electron followed the gradient poorly.", "At Sr1, Sr2 and Te, a coarser mesh of k-points may change the gradient by up to a quarter, or by 0.04 × 10²¹ V/m² where it is small.", "Where the asymmetry is near 1, Vzz's sign and axis say little.", "The remaining notes are on the crystal's structure and ground state.", "The ground state's Fermi level lies about 0.4 eV below a gap of about 1.9 eV, with 1 hole between them for every 14 atoms."]}, "run_times": {"this_property": ["r²SCAN+rVV10 single point with electric field gradients, 2 runs (14 atoms): 23 s (6×6×6 k-mesh) and 32 s (500 k-points) on 16 vCPUs (AMD EPYC).", "r²SCAN+rVV10 single point (14 atoms, 6×6×6 k-mesh): 26 s on 16 vCPUs (AMD EPYC).", "Together these used 22 vCPU-minutes."]}}